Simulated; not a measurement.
{"formula": "C10H16N6S", "space_group": "P-1", "property": "relaxed structure and formation energy", "method": {"name": "r²SCAN+rVV10", "program": "dft", "known_error": "On molecular and organic crystals with hydrogen in our tests, none with a Hubbard U, it put 14 formation energies 0.1 eV per atom below their measured enthalpies, and made volumes 5% too small, on average. Its competing phases and elements may have used any of our builds. Put on one zero, their energies agreed within 0.13 meV per atom in nine of ten, but about one magnetic run in fifty ended in another state."}, "notes": ["The hull is built from a list of measured and predicted phases of these elements, in the same method. Most of those were relaxed by a learned potential and then loosely by DFT, which in a few left the potential's cell as it was.", "The formation energy leaves out zero-point energy, which matters with so much hydrogen, and in our tests those of compounds rich in N–H bonds lay 0.06 to 0.19 eV per atom below their measured enthalpies.", "The cohesive energy is relative to free atoms, and not to free molecules.", "An organic compound can lie far above the hull and still keep, since its bonds change only over high barriers.", "The groups are judged by their atoms' distances, and leave out bonds to metals.", "A label such as C1 counts that element's sites, in the structure's order.", "The formation energy is relative to graphite, H₂ molecules, N₂ molecules and orthorhombic S₈.", "Our list of phases has no other structure of this formula, so none was compared.", "In a crystal of molecules, the gap in r²SCAN+rVV10 was typically 35 to 45% narrower than by G₀W₀ in our tests."], "values": {"formation_energy_eV_per_atom": -0.027, "energy_above_hull_meV_per_atom": 222, "cohesive_energy_eV_per_atom": 4.46, "band_gap_eV": 2.79, "gap_is_direct": false, "least_direct_gap_eV": 2.82, "density_g_per_cm3": 1.45, "volume_Å3_per_atom": 8.75, "magnetic_order": "none", "covalent_groups_of_non_metals_per_formula_unit": {"C10H16N6S": 1}, "dimensions_of_bonding": 0, "is_polar": false, "nearest_neighbours_Å": {"H–N": 1.03, "C–H": 1.08, "C–N": 1.33, "C–S": 1.7}, "neighbours": {"C1": "2 N at 1.33 Å (127° apart) and 1 C at 1.51 Å", "C2 and C8": "3 H at 1.09 Å and 1 C at 1.49 Å", "C3 and C5": "1 N at 1.34 to 1.35 Å and 2 C at 1.39 to 1.49 Å", "C4": "1 H at 1.09 Å, 2 N at 1.46 Å and 1 C at 1.51 Å", "C6": "1 H at 1.08 Å and 2 C at 1.39 Å (C–C–C 118°)", "C7 and C9": "3 H at 1.09 to 1.10 Å and 1 N at 1.45 Å", "C10": "2 N at 1.35 and 1.36 Å (118° apart) and 1 S at 1.70 Å", "H1, H2, H3, H5, H6, H7, H8, H9, H10, H11, H13, H14, H15 and H16": "1 C at 1.08 to 1.10 Å", "H4 and H12": "1 N at 1.03 Å, facing 1 S at 2.59 to 2.63 Å (N–H···S 141 to 144°)", "N1 and N2": "2 C at 1.33 to 1.35 Å (116 to 117° apart)", "N3 and N5": "1 H at 1.03 Å, 1 N at 1.42 Å and 1 C at 1.46 Å (N–N–C 110°)", "N4 and N6": "2 C at 1.35 to 1.45 Å and 1 N at 1.42 Å", "S": "1 C at 1.70 Å"}, "lowest_mixture_of_other_formulas": [{"formula": "(NH4)2S", "space_group": "Fm-3m", "share_of_atoms": 0.333, "formation_energy_eV_per_atom": -0.377, "structure_is_from": "OQMD"}, {"formula": "C", "share_of_atoms": 0.273}, {"formula": "NH3", "space_group": "P2_13", "share_of_atoms": 0.242, "formation_energy_eV_per_atom": -0.365, "structure_is_from": "the Materials Project"}, {"formula": "C3H6N6", "space_group": "P2_1/c", "share_of_atoms": 0.151, "formation_energy_eV_per_atom": -0.23}], "energy_above_that_mixture_meV_per_atom": 222}, "structure": {"cell": {"a": 7.43, "b": 8.169, "c": 10.068, "alpha": 103.6, "beta": 102.48, "gamma": 92.11}, "sites": [["C", "2i", 0.0033, 0.2805, 0.1403], ["C", "2i", 0.0974, 0.0964, 0.7453], ["C", "2i", 0.109, 0.969, 0.8302], ["C", "2i", 0.1475, 0.4292, 0.2017], ["C", "2i", 0.2339, 0.8684, 0.0327], ["C", "2i", 0.2372, 0.9909, 0.9579], ["C", "2i", 0.2409, 0.7664, 0.5228], ["C", "2i", 0.3644, 0.8827, 0.1707], ["C", "2i", 0.3672, 0.5212, 0.7792], ["C", "2i", 0.4498, 0.6175, 0.3871], ["H", "2i", -0.0103, 0.0528, 0.6492], ["H", "2i", 0.0658, 0.2176, 0.8054], ["H", "2i", 0.0913, 0.7589, 0.5098], ["H", "2i", 0.132, 0.4166, 0.3961], ["H", "2i", 0.133, 0.5204, 0.1372], ["H", "2i", 0.2281, 0.1201, 0.7168], ["H", "2i", 0.2443, 0.4594, 0.7007], ["H", "2i", 0.2937, 0.8888, 0.5138], ["H", "2i", 0.2888, 0.883, 0.2525], ["H", "2i", 0.3058, 0.752, 0.6271], ["H", "2i", 0.333, 0.1039, 1.0004], ["H", "2i", 0.3311, 0.2728, 0.2646], ["H", "2i", 0.3504, 0.6544, 0.8182], ["H", "2i", 0.3867, 0.4627, 0.8683], ["H", "2i", 0.4453, 0.7732, 0.1654], ["H", "2i", 0.4587, 0.9975, 0.2029], ["N", "2i", 0.0111, 0.1694, 0.219], ["N", "2i", 0.1112, 0.7302, 0.9829], ["N", "2i", 0.1262, 0.5096, 0.3425], ["N", "2i", 0.2793, 0.6303, 0.4136], ["N", "2i", 0.3275, 0.3607, 0.2061], ["N", "2i", 0.4721, 0.488, 0.2812], ["S", "2i", 0.3721, 0.237, 0.518]], "relaxed_in": "r²SCAN+rVV10", "before_relaxation": {"source": "a measured one from the Crystallography Open Database", "space_group": "P-1", "cell": {"a": 7.676, "b": 8.512, "c": 10.312, "alpha": 104.18, "beta": 102.6, "gamma": 93.44}, "sites": [["C", "2i", 0.0053, 0.2783, 0.1419], ["C", "2i", 0.1032, 0.0924, 0.7551], ["C", "2i", 0.1108, 0.9664, 0.8362], ["C", "2i", 0.1505, 0.4242, 0.2043], ["C", "2i", 0.2319, 0.865, 0.0316], ["C", "2i", 0.2357, 0.9861, 0.9623], ["C", "2i", 0.2454, 0.7633, 0.5162], ["C", "2i", 0.3612, 0.8785, 0.168], ["C", "2i", 0.3729, 0.523, 0.7746], ["C", "2i", 0.4502, 0.6157, 0.3871], ["H", "2i", 0.0037, 0.0593, 0.6757], ["H", "2i", 0.0881, 0.1958, 0.812], ["H", "2i", 0.1179, 0.7584, 0.5071], ["H", "2i", 0.14, 0.4276, 0.3924], ["H", "2i", 0.1413, 0.5041, 0.1547], ["H", "2i", 0.213, 0.1022, 0.726], ["H", "2i", 0.268, 0.4701, 0.704], ["H", "2i", 0.2892, 0.864, 0.5015], ["H", "2i", 0.2953, 0.8814, 0.2375], ["H", "2i", 0.3036, 0.7578, 0.6071], ["H", "2i", 0.3197, 0.0786, 0.999], ["H", "2i", 0.3211, 0.2846, 0.2599], ["H", "2i", 0.3587, 0.6356, 0.8098], ["H", "2i", 0.3882, 0.4703, 0.848], ["H", "2i", 0.4275, 0.7859, 0.1604], ["H", "2i", 0.4431, 0.9767, 0.1929], ["N", "2i", 0.0107, 0.1691, 0.2168], ["N", "2i", 0.1089, 0.7295, 0.9793], ["N", "2i", 0.1317, 0.505, 0.3436], ["N", "2i", 0.2843, 0.6257, 0.414], ["N", "2i", 0.3254, 0.3592, 0.2087], ["N", "2i", 0.4689, 0.4876, 0.2832], ["S", "2i", 0.3729, 0.239, 0.5216]]}}, "measured": ["Measured at 200 K: a = 7.676 Å, b = 8.512 Å, c = 10.312 Å, α = 104.18°, β = 102.60° and γ = 93.44° (Oms et al., New Journal of Chemistry, 2009; COD 7051697). The relaxed volume is 8.8% smaller. In the measured cell, the relaxed fractional coordinates put every atom but H within 0.12 Å of its measured place, and every H within 0.28 Å. A measured place of H is often rough, above all where it was found with X-rays, which hardly see H and put it too near the atom that it is bonded to."], "notes_on_the_results": {"notes": ["DFT reaches this structure both by itself and after a learned potential has taken the relaxation's first steps. No distortion of lower symmetry was looked for, except any that an order of spins or orbitals brings, so the crystal may be unstable against one.", "Its volume ends 9% smaller than in the measured structure from which it began. The calculation leaves out thermal and zero-point expansion.", "The strongest bonds, judged by their lengths, form separate C₁₀H₁₆N₆S groups, and the shortest contact between those is H–H at 2.22 Å. Between atoms other than H it is C–C at 3.29 Å.", "No moments survive from a start with parallel spins.", "The band gap is indirect, from a point near k = (0.12, −0.42, 0.58) to a point near k = (0.11, −0.06, 0.2). The least direct gap lies at a point near k = (0.1, −0.3, 0.53). Here k is in the reciprocal axes of the conventional cell."]}, "run_times": {"relaxation_and_ground_state": ["The learned potential PET-MAD, first guess at the structure, which DFT may not use (66 atoms): 32 s on 4 vCPUs (Intel Xeon).", "r²SCAN+rVV10 single point, 2 runs (66 atoms, 18 k-points, spin-polarised): 13 to 18 s each on 16 vCPUs.", "r²SCAN+rVV10 relaxation, 4 runs (66 atoms): from 6 s (18 k-points, 2 steps) to 30 s (18 k-points, 16 steps) on 16 vCPUs (AMD EPYC), summing to 78 s.", "r²SCAN+rVV10 single point with band energies, 2 runs (66 atoms, 18 k-points): 21 s (bands at 80 k-points) and 24 s (bands at 31 k-points) on 16 vCPUs.", "Together these used 43 vCPU-minutes."]}}